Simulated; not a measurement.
{"series": "The ions of MoCl₃₋ₙ(OMe)ₙ, in the gas", "what_changes": "the number of Cl ligands that OMe replaces, n", "about": "These values are gathered from the members' own records, and the series may have further members that aren't given here. A pair of members is compared in the methods that have both. The methods disagree on it if two put it in opposite orders, each by more than any stated margin, and it's otherwise too close to tell if one is within that margin. Signs are counted likewise. A percentage is null where the mean size is within the margin. Agreement between methods doesn't show that they're right.", "quantities": [{"quantity": "the vertical ionisation energy, in eV", "methods_and_checks": ["Single points in PySCF, in a triple-zeta basis with diffuse functions (quadruple zeta for CCSD(T)), on ωB97X-D3(BJ) structures, with a shared spin–orbit shift and, unless the value is vertical, zero-point energy. A member may never have been made. The check that follows covers only the members that are marked as within it. On 24 measured vertical ionisation energies of transition metals' compounds (d⁰ and d¹⁰ halides and oxides, metallocenes and two carbonyls), ωB97M-V is off by a mean of 0.22 eV (2.3%), which passes the limit of 5% that was set beforehand, as do its trends."], "members": [{"member": "MoCl3", "ωB97M-V": 9.31, "PBE0-D3(BJ)": 9.18, "r²SCAN-D4": 8.9, "B2GP-PLYP-D3(BJ)": 9.03, "CCSD(T)": 9.13}, {"member": "MoCl2(OMe)", "ωB97M-V": 8.76, "PBE0-D3(BJ)": 8.66, "r²SCAN-D4": 8.41, "B2GP-PLYP-D3(BJ)": 8.53, "CCSD(T)": 8.64}, {"member": "Mo(OMe)3", "ωB97M-V": 7.74, "PBE0-D3(BJ)": 7.67, "r²SCAN-D4": 7.42, "B2GP-PLYP-D3(BJ)": 7.49, "CCSD(T)": 7.61}], "agreement": {"margin": 0.05, "all methods": {"on_each_member's_sign": {"agree": 3, "disagree": 0}, "on_each_pair's_order": {"agree": 3, "disagree": 0}}, "PBE0-D3(BJ) against ωB97M-V": {"on_each_member's_sign": {"agree": 3, "disagree": 0}, "on_each_pair's_order": {"agree": 3, "disagree": 0}, "mean_difference": -0.1, "mean_absolute_difference_as_percent_of_the_mean_size": 1.2, "mean_absolute_difference_in_changes_between_members_as_percent_of_their_mean_size": 3.8}, "r²SCAN-D4 against ωB97M-V": {"on_each_member's_sign": {"agree": 3, "disagree": 0}, "on_each_pair's_order": {"agree": 3, "disagree": 0}, "mean_difference": -0.36, "mean_absolute_difference_as_percent_of_the_mean_size": 4.2, "mean_absolute_difference_in_changes_between_members_as_percent_of_their_mean_size": 5.7}, "B2GP-PLYP-D3(BJ) against ωB97M-V": {"on_each_member's_sign": {"agree": 3, "disagree": 0}, "on_each_pair's_order": {"agree": 3, "disagree": 0}, "mean_difference": -0.253, "mean_absolute_difference_as_percent_of_the_mean_size": 2.9, "mean_absolute_difference_in_changes_between_members_as_percent_of_their_mean_size": 3.2}, "CCSD(T) against ωB97M-V": {"on_each_member's_sign": {"agree": 3, "disagree": 0}, "on_each_pair's_order": {"agree": 3, "disagree": 0}, "mean_difference": -0.143, "mean_absolute_difference_as_percent_of_the_mean_size": 1.7, "mean_absolute_difference_in_changes_between_members_as_percent_of_their_mean_size": 3.8}}}, {"quantity": "the adiabatic ionisation energy, in eV", "methods_and_checks": ["Single points in PySCF, in a triple-zeta basis with diffuse functions (quadruple zeta for CCSD(T)), on ωB97X-D3(BJ) structures, with a shared spin–orbit shift and, unless the value is vertical, zero-point energy. A member may never have been made. Each ion has the lowest form that any start reached. Other isomers weren't searched for, and may lie lower. The check that follows covers only the members that are marked as within it. On 23 measured adiabatic ionisation energies of transition metals' compounds (small oxides, carbonyls, Cp compounds and three monofluorides), ωB97M-V is off by a mean of 0.22 eV (2.9%), which passes the limit of 5% that was set beforehand, as do its trends."], "members": [{"member": "MoCl3", "ωB97M-V": 9.11, "PBE0-D3(BJ)": 8.98, "r²SCAN-D4": 8.77, "B2GP-PLYP-D3(BJ)": 8.86, "CCSD(T)": 8.98}, {"member": "MoCl2(OMe)", "ωB97M-V": 8.07, "PBE0-D3(BJ)": 7.98, "r²SCAN-D4": 7.81, "B2GP-PLYP-D3(BJ)": 7.83, "CCSD(T)": 7.96}, {"member": "Mo(OMe)3", "note": "The methods disagree on the spin of Mo(OMe)3⁺: the triplet is lower in PBE0-D3(BJ) and r²SCAN-D4, by up to 0.05 eV. The relaxed Mo(OMe)3⁺ is taken as the singlet in every method.", "ωB97M-V": 6.42, "PBE0-D3(BJ)": 6.6, "r²SCAN-D4": 6.47, "B2GP-PLYP-D3(BJ)": 6.19, "CCSD(T)": 6.27}], "agreement": {"margin": 0.05, "all methods": {"on_each_member's_sign": {"agree": 3, "disagree": 0}, "on_each_pair's_order": {"agree": 3, "disagree": 0}}, "PBE0-D3(BJ) against ωB97M-V": {"on_each_member's_sign": {"agree": 3, "disagree": 0}, "on_each_pair's_order": {"agree": 3, "disagree": 0}, "mean_difference": -0.0133, "mean_absolute_difference_as_percent_of_the_mean_size": 1.7, "mean_absolute_difference_in_changes_between_members_as_percent_of_their_mean_size": 11.5}, "r²SCAN-D4 against ωB97M-V": {"on_each_member's_sign": {"agree": 3, "disagree": 0}, "on_each_pair's_order": {"agree": 3, "disagree": 0}, "mean_difference": -0.183, "mean_absolute_difference_as_percent_of_the_mean_size": 2.8, "mean_absolute_difference_in_changes_between_members_as_percent_of_their_mean_size": 14.5}, "B2GP-PLYP-D3(BJ) against ωB97M-V": {"on_each_member's_sign": {"agree": 3, "disagree": 0}, "on_each_pair's_order": {"agree": 3, "disagree": 0}, "mean_difference": -0.24, "mean_absolute_difference_as_percent_of_the_mean_size": 3.1, "mean_absolute_difference_in_changes_between_members_as_percent_of_their_mean_size": 0.7}, "CCSD(T) against ωB97M-V": {"on_each_member's_sign": {"agree": 3, "disagree": 0}, "on_each_pair's_order": {"agree": 3, "disagree": 0}, "mean_difference": -0.13, "mean_absolute_difference_as_percent_of_the_mean_size": 1.7, "mean_absolute_difference_in_changes_between_members_as_percent_of_their_mean_size": 1.5}}}, {"quantity": "the adiabatic electron affinity, in eV", "methods_and_checks": ["Single points in PySCF, in a triple-zeta basis with diffuse functions (quadruple zeta for CCSD(T)), on ωB97X-D3(BJ) structures, with a shared spin–orbit shift and, unless the value is vertical, zero-point energy. A member may never have been made. Each ion has the lowest form that any start reached. Other isomers weren't searched for, and may lie lower. The check that follows covers only the members that are marked as within it. On 36 measured adiabatic electron affinities of transition metals' compounds (mostly oxides and carbonyls, with only two halides), ωB97M-V is off by a mean of 0.20 eV (9.8%), which passes the limit of 12% that was set beforehand, as do its trends."], "members": [{"member": "MoCl3", "ωB97M-V": 2.52, "PBE0-D3(BJ)": 2.4, "r²SCAN-D4": 2.31, "B2GP-PLYP-D3(BJ)": 2.39, "CCSD(T)": 2.48}, {"member": "MoCl2(OMe)", "ωB97M-V": 1.72, "PBE0-D3(BJ)": 1.63, "r²SCAN-D4": 1.57, "B2GP-PLYP-D3(BJ)": 1.6, "CCSD(T)": 1.69}, {"member": "Mo(OMe)3", "ωB97M-V": 0.43, "PBE0-D3(BJ)": 0.28, "r²SCAN-D4": 0.33, "B2GP-PLYP-D3(BJ)": 0.39, "CCSD(T)": 0.48}], "agreement": {"margin": 0.05, "all methods": {"on_each_member's_sign": {"agree": 3, "disagree": 0}, "on_each_pair's_order": {"agree": 3, "disagree": 0}}, "PBE0-D3(BJ) against ωB97M-V": {"on_each_member's_sign": {"agree": 3, "disagree": 0}, "on_each_pair's_order": {"agree": 3, "disagree": 0}, "mean_difference": -0.12, "mean_absolute_difference_as_percent_of_the_mean_size": 7.7, "mean_absolute_difference_in_changes_between_members_as_percent_of_their_mean_size": 2.9}, "r²SCAN-D4 against ωB97M-V": {"on_each_member's_sign": {"agree": 3, "disagree": 0}, "on_each_pair's_order": {"agree": 3, "disagree": 0}, "mean_difference": -0.153, "mean_absolute_difference_as_percent_of_the_mean_size": 9.9, "mean_absolute_difference_in_changes_between_members_as_percent_of_their_mean_size": 5.3}, "B2GP-PLYP-D3(BJ) against ωB97M-V": {"on_each_member's_sign": {"agree": 3, "disagree": 0}, "on_each_pair's_order": {"agree": 3, "disagree": 0}, "mean_difference": -0.0967, "mean_absolute_difference_as_percent_of_the_mean_size": 6.2, "mean_absolute_difference_in_changes_between_members_as_percent_of_their_mean_size": 4.3}, "CCSD(T) against ωB97M-V": {"on_each_member's_sign": {"agree": 3, "disagree": 0}, "on_each_pair's_order": {"agree": 3, "disagree": 0}, "mean_difference": -0.00667, "mean_absolute_difference_as_percent_of_the_mean_size": 2.6, "mean_absolute_difference_in_changes_between_members_as_percent_of_their_mean_size": 4.3}}}, {"quantity": "the peak of the total cross section for ionisation by electrons, in Å²", "methods_and_checks": ["The binary-encounter-Bethe (BEB) model, on PySCF's Hartree–Fock orbitals with its threshold moved to DFT's ionisation energy, or on G₀W₀'s levels from ωB97X-D3(BJ). Both have core potentials beyond Ne. On 1 measured peak cross section of a transition metal's compound, BEB on Hartree–Fock's levels is off by 0.30 Å² (2.0%), but that is too few to judge."], "members": [{"member": "MoCl3", "BEB on Hartree–Fock's levels": 13.3, "BEB on G₀W₀'s levels": 15.2}, {"member": "MoCl2(OMe)", "BEB on Hartree–Fock's levels": 14.3, "BEB on G₀W₀'s levels": 16.9}, {"member": "Mo(OMe)3", "BEB on Hartree–Fock's levels": 17.6, "BEB on G₀W₀'s levels": 20.7}], "agreement": {"BEB on G₀W₀'s levels against BEB on Hartree–Fock's levels": {"on_each_member's_sign": {"agree": 3, "disagree": 0}, "on_each_pair's_order": {"agree": 3, "disagree": 0}, "mean_difference": 2.53, "mean_absolute_difference_as_percent_of_the_mean_size": 16.8, "mean_absolute_difference_in_changes_between_members_as_percent_of_their_mean_size": 27.9}}}, {"quantity": "the mean static electronic polarisability, in Å³", "methods_and_checks": ["ωB97M-V without its VV10 term, in PySCF, with all electrons in x2c-TZVPPall and diffuse functions. The polarisability is the electronic part alone, from the dipole in small static fields. The check that follows covers only the members that are marked as within it. On 16 measured polarisabilities (of hydrides, halides, three metallocenes and OsO4), ωB97M-V is off by a mean of 0.31 Å³ (3.6%), which passes the limit of 6% that was set beforehand, as do its trends."], "members": [{"member": "MoCl3", "ωB97M-V": 12.4}, {"member": "MoCl2(OMe)", "ωB97M-V": 12.9}, {"member": "Mo(OMe)3", "ωB97M-V": 14.2}]}]}